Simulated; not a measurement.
{"formula": "C20H24CdCl2N4O10", "space_group": "P-1", "property": "Bader charges", "method": {"name": "r²SCAN+rVV10, with Bader's analysis of the density", "program": "our DFT code", "known_error": "In our tests on over 100 crystals, our DFT code's and VASP's mean charges of an element differed by 0.01 e in the median, and by about 0.3 e at most, in perchlorates, where our DFT code's match a calculation with all the electrons."}, "notes": ["Sites are numbered by element in the order of the structure's list, and are given only where an element's atoms differ by 0.05 e or more.", "A Bader charge is not an oxidation state: in a salt it's usually smaller, and in an alloy it also counts how the atoms share the space.", "Our own script averages the atoms' charges, and gives any maximum of the density on a bond between two like atoms of a non-metal or metalloid to those atoms.", "The remaining notes are on the crystal's structure and ground state.", "In a crystal of molecules, the gap in r²SCAN+rVV10 was typically 35 to 45% narrower than by G₀W₀ in our tests."], "values": {"mean_charges_e": {"N": -1.31, "H": 0.09, "Cd": 1.36, "C": 0.3, "O": -1.08, "Cl": 3.29}, "charges_of_unlike_sites_e": {"H1": 0.05, "H2": 0.09, "H3": 0.07, "H4": 0.05, "H5": 0.07, "H6": 0.08, "H7": 0.09, "H8": 0.12, "H9": 0.13, "H10": 0.08, "H11": 0.08, "H12": 0.14, "C1": -0.03, "C2": 0.52, "C3": -0.02, "C4": 0.32, "C5": 0.54, "C6": -0.01, "C7": 0.31, "C8": 0.86, "C9": -0.01, "C10": 0.54, "O1": -1.03, "O2": -1.21, "O3": -1.06, "O4": -1.05, "O5": -1.06}, "mean_basin_volumes_Å3": {"N": 12.6, "H": 5.8, "Cd": 15.5, "C": 9.5, "O": 16.9, "Cl": 5.4}}, "structure": {"cell": {"a": 6.998, "b": 9.335, "c": 9.578, "alpha": 79.94, "beta": 82.43, "gamma": 70.52}, "sites": [["N", "2i", 0.044, 0.1962, 0.0895], ["N", "2i", 0.2738, 0.1955, 0.455], ["H", "2i", -0.0122, 0.1688, 0.4648], ["H", "2i", 0.0427, 0.5631, 0.2198], ["H", "2i", 0.145, 0.0504, 0.5974], ["H", "2i", 0.0552, 0.3655, 0.5531], ["H", "2i", 0.1985, 0.0079, 0.4187], ["H", "2i", 0.2803, 0.2773, 0.6436], ["H", "2i", 0.2503, 0.5371, 0.7118], ["H", "2i", 0.3259, 0.1842, 0.9857], ["H", "2i", 0.3368, 0.4205, 0.0672], ["H", "2i", 0.2816, 0.4105, 0.4854], ["H", "2i", 0.4317, 0.663, 0.6237], ["H", "2i", 0.4465, 0.0712, 0.303], ["Cd", "1a", 0, 0, 0], ["C", "2i", 0.0439, 0.4582, 0.1852], ["C", "2i", 0.115, 0.7303, 0.8262], ["C", "2i", 0.1192, 0.5976, 0.7764], ["C", "2i", 0.144, 0.099, 0.4853], ["C", "2i", 0.2017, 0.249, 0.0533], ["C", "2i", 0.2076, 0.3803, 0.0993], ["C", "2i", 0.2206, 0.3204, 0.539], ["C", "2i", 0.281, 0.8023, 0.7902], ["C", "2i", 0.4304, 0.7544, 0.6792], ["C", "2i", 0.4295, 0.1672, 0.3586], ["O", "2i", 0.1054, 0.812, 0.2117], ["O", "2i", 0.2775, 0.9083, 0.8578], ["O", "2i", 0.3348, 0.6517, 0.3776], ["O", "2i", 0.4192, 0.8535, 0.2221], ["O", "2i", 0.4145, 0.6341, 0.1317], ["Cl", "2i", 0.3217, 0.7367, 0.2355]], "relaxed_in": "r²SCAN+rVV10", "starting_structure": "a measured one from the Crystallography Open Database"}, "ground_state": {"method": "r²SCAN+rVV10", "program": "our DFT code", "energy_above_hull_meV_per_atom": 494, "magnetic_order": "none"}, "notes_on_the_results": {"notes": ["The remaining notes are on the crystal's structure and ground state.", "Its volume ends 8% smaller than in the measured structure from which it began. The calculation leaves out thermal and zero-point expansion."]}, "run_times": {"this_property": ["Our DFT code, r²SCAN+rVV10 single point with Bader charges (61 atoms, 72 k-points): 22 s on 16 vCPUs (AMD EPYC)."]}}